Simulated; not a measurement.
{"formula": "C4H8Br2CdO4Pb2", "space_group": "P-1", "property": "Bader charges", "method": {"name": "r²SCAN+rVV10, with Bader's analysis of the density", "program": "our DFT code", "known_error": "In our tests on over 100 crystals, our DFT code's and VASP's mean charges of an element differed by 0.01 e in the median, and by about 0.3 e at most, in perchlorates, where our DFT code's match a calculation with all the electrons."}, "notes": ["Sites are numbered by element in the order of the structure's list, and are given only where an element's atoms differ by 0.05 e or more.", "A Bader charge is not an oxidation state: in a salt it's usually smaller, and in an alloy it also counts how the atoms share the space.", "Our own script averages the atoms' charges, and gives any maximum of the density on a bond between two like atoms of a non-metal or metalloid to those atoms.", "The values leave out spin–orbit coupling.", "The remaining notes are on the crystal's structure and ground state.", "The gap in r²SCAN+rVV10 is typically 20 to 30% too narrow, by our tests.", "With spin–orbit coupling a gap in r²SCAN+rVV10 is usually too narrow, so it needn't be nearer the real one than the gap without."], "values": {"mean_charges_e": {"Pb": 1.36, "Cd": 1.23, "H": 0.02, "C": 0.5, "O": -1.19, "Br": -0.65}, "charges_of_unlike_sites_e": {"H1": 0.01, "H2": 0.03, "H3": 0.04, "H4": 0.01, "H5": -0.01, "H6": 0.02, "H7": 0.03, "H8": 0.0}, "mean_basin_volumes_Å3": {"Pb": 26.1, "Cd": 16.3, "H": 6.7, "C": 7.3, "O": 12.2, "Br": 39.9}}, "structure": {"cell": {"a": 7.352, "b": 8.106, "c": 10.754, "alpha": 84.57, "beta": 89.44, "gamma": 64.19}, "sites": [["Pb", "2i", 0.0797, 0.1659, 0.3906], ["Pb", "2i", 0.246, 0.9262, 0.1018], ["Cd", "2i", 0.1765, 0.0447, 0.744], ["H", "2i", 0.1136, 0.3349, 0.9889], ["H", "2i", 0.1184, 0.573, 0.0989], ["H", "2i", 0.1582, 0.5479, 0.865], ["H", "2i", 0.2213, 0.6335, 0.4232], ["H", "2i", 0.288, 0.661, 0.9286], ["H", "2i", 0.4373, 0.6332, 0.3479], ["H", "2i", 0.4518, 0.6538, 0.5791], ["H", "2i", 0.4677, 0.8386, 0.4867], ["C", "2i", 0.023, 0.6833, 0.0282], ["C", "2i", 0.1362, 0.6725, 0.9076], ["C", "2i", 0.3017, 0.7182, 0.3967], ["C", "2i", 0.366, 0.7747, 0.5131], ["O", "2i", 0.0306, 0.8313, 0.8225], ["O", "2i", 0.0347, 0.1405, 0.9291], ["O", "2i", 0.1739, 0.876, 0.3172], ["O", "2i", 0.1922, 0.9038, 0.5682], ["Br", "2i", 0.173, 0.3619, 0.6566], ["Br", "2i", 0.4429, 0.1878, 0.1801]], "relaxed_in": "r²SCAN+rVV10", "starting_structure": "a measured one from the Crystallography Open Database"}, "ground_state": {"method": "r²SCAN+rVV10", "program": "our DFT code", "energy_above_hull_meV_per_atom": 157, "magnetic_order": "none"}, "notes_on_the_results": {"notes": ["The basins leave out 2% of the cell, where the density is under 0.001 electrons per bohr³."]}, "run_times": {"this_property": ["Our DFT code, r²SCAN+rVV10 single point with Bader charges (42 atoms, 75 k-points): 47 s on 16 vCPUs (AMD EPYC)."]}}